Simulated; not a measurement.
{"formula": "SrIrO3", "space_group": "Cmcm", "property": "Bader charges", "method": {"name": "r²SCAN, with Bader's analysis of the density", "program": "our DFT code", "known_error": "In our tests on over 100 crystals, our DFT code's and VASP's mean charges of an element differed by 0.01 e in the median, and by about 0.3 e at most, in perchlorates, where our DFT code's match a calculation with all the electrons."}, "notes": ["A Bader charge is not an oxidation state: in a salt it's usually smaller, and in an alloy it also counts how the atoms share the space.", "Our own script averages the atoms' charges, and gives any maximum of the density on a bond between two like atoms of a non-metal or metalloid to those atoms.", "Electrons between the atoms, as in an electride, count as an atom's unless the density has a maximum there.", "The values leave out spin–orbit coupling.", "The remaining notes are on the crystal's structure and ground state.", "Without a U, r²SCAN can turn an insulating oxide or halide with moments into a metal.", "The magnetic orders were compared without spin–orbit coupling, which is strong on Ir, and can change which is lowest.", "r²SCAN can give a metal moments that are too large, or that the real one lacks, and can choose the wrong order."], "structure": {"cell": {"a": 3.231, "b": 10.178, "c": 7.474}, "sites": [["Sr", "4c", 0, 0.2482, 0.25], ["Ir", "4a", 0, 0, 0], ["O", "4c", 0, 0.934, 0.25], ["O", "8f", 0, 0.3805, 0.5453]], "relaxed_in": "r²SCAN", "starting_structure": "a calculated one from the Open Quantum Materials Database"}, "values": {"mean_charges_e": {"Sr": 1.6, "Ir": 1.68, "O": -1.09}, "mean_basin_volumes_Å3": {"Sr": 14.6, "Ir": 12.6, "O": 11.4}}, "ground_state": {"method": "r²SCAN", "program": "our DFT code", "energy_above_hull_meV_per_atom": 0, "magnetic_order": "antiferromagnetic"}, "notes_on_the_results": {"notes": ["The remaining notes are on the crystal's structure and ground state.", "Spin–orbit coupling takes the ground state's density of states at the Fermi level from 0.27 to 0.38 per eV per atom."]}, "run_times": {"this_property": ["Our DFT code, r²SCAN single point with Bader charges (20 atoms, 384 k-points, spin-polarised): 64 s on 16 vCPUs (AMD EPYC)."]}}